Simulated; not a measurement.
{"material": "SrHfO₃/Ba₀.₅Pb₀.₅SnO₃ on La₀.₅Bi₀.₅Al₀.₂₅In₀.₇₅O₃(001)", "family": "junctions of perovskite oxides", "design": {"substrate": "La0.5Bi0.5Al0.25In0.75O3", "face": "001", "first": "SrHfO3", "second": "Ba0.5Pb0.5SnO3"}, "junction": "SrHfO₃/Ba₀.₅Pb₀.₅SnO₃ on La₀.₅Bi₀.₅Al₀.₂₅In₀.₇₅O₃(001)", "structure": "perovskite", "substrate": "La₀.₅Bi₀.₅Al₀.₂₅In₀.₇₅O₃", "face": "(001)", "method": {"program": "dft", "version": "0.2.0 for most permittivities and relaxations of superlattices", "settings": "PAW at 520 eV. Each layer is relaxed in r²SCAN as a strained bulk crystal. Its band edges are those of a dielectric-dependent hybrid, which is PBE0 with its share of exact exchange set once to the inverse of the layer's electronic permittivity in r²SCAN. r²SCAN adds the shifts from a finer k-mesh and from spin–orbit coupling. The potentials at the atoms of an r²SCAN superlattice line up the two layers, whose middles are held while the interfaces relax, and the barriers are the mean of its two interfaces'."}, "check_against_measurements": {"summary": "The barrier for holes was compared with five measured junctions (Schafranek et al., 2011; Treske et al., 2015; Baniecki et al., 2017; Kim et al., 2019; Hoffmann et al., 2026), which are too few for a verdict. Two of the five are photoemission values that their authors think 0.3 and 0.4 eV too small, and two more junctions were left out since laboratories disagree. Its mean error was 0.58 eV in a value, more than the measured values' mean size of 0.34 eV, and 0.43 eV in a change between two junctions, which beats predicting no change (0.73 eV) only through one of the five. Two barriers calculated as 1.1 eV were measured as 0.16 and 0.30 eV, and one calculated as −0.54 eV as 0.15 eV. HSE06, which hadn't been chosen beforehand, did better on the same five, with 0.37 eV in a value and 0.16 eV in a change. The barrier for electrons did worse than predicting no change, with a mean error of 1.2 eV on six junctions, whose values were derived from valence offsets and gaps, or from tunnelling fits that their authors call underestimates (Kim et al., 2017 and 2019; Cho et al., 2021). Alloys and the gaps are unchecked.", "properties": {"barrier for holes": {"bar": "missed, with too few cases, an error in a change of 0.43 eV, against a bar of 0.35 and 0.73 for predicting no change, and an error in a value of 0.58 eV, against a bar of 0.17", "least_change_taken_as_resolved": "0.75 eV"}}, "failed": {"barrier for electrons": "an error in a change of 0.83 eV, against a bar of 0.13 and 0.27 for predicting no change"}}, "warnings": "An alloy is one small ordered cell, the interfaces are undoped, and the atoms don't vibrate. Whether a layer could be grown, or would relax its strain, separate or take another structure, is untested. Each bulk layer keeps a centre of inversion, so a ferroelectric is calculated unpolarised. The superlattice's free planes can polarise. In five junctions with a titanate, barring their moves in the plane changed the r²SCAN line-up by up to 0.05 eV. Relaxed in the DFT code's r²SCAN, eleven alloys' lattice constants lay from 0.1% below to 0.8% above the interpolated ones, so an alloy's strains can be out by that much. Two B cations in equal amounts are in rock-salt order, whose gap may be far from a random alloy's. The layers share an AO plane at one interface and a BO₂ plane at the other, and the barriers are the mean of the two. Those planes leave no charge even where the cations' valences differ, so any electron gas is left out.", "definitions": "The barrier for electrons is the second layer's conduction edge less the first's, and that for holes is the first's valence edge less the second's. Of the four methods, the last is the result, and the only one that the check against measurements speaks of. The substrate only sets the lattice in the plane. Strain is positive under tension, against a lattice that in an alloy is interpolated linearly between calculated ones.", "barriers_from_the_first_layer_into_the_second_eV": {"r²SCAN": {"electrons": -2.423, "holes": -0.111}, "HSE06": {"electrons": -2.627, "holes": -0.323}, "dielectric-dependent hybrid": {"electrons": -2.784, "holes": -0.533}, "that hybrid with spin–orbit coupling": {"electrons": -2.735, "holes": -0.495}}, "calculated_alignment": "straddling (type I)", "layers": [{"material": "SrHfO₃", "is_an_ordered_model_of_an_alloy": false, "strains_along_the_cell_vectors_in_the_plane_percent": [-1.37, -1.37], "principal_strains_in_the_plane_percent": [-1.37, -1.37], "strain_along_the_growth_percent": 0.89, "mean_bonds_A": {"Hf–O": 2.072}, "mean_B_O_B_angles_degrees": {"in the plane": 155.8, "across the plane": 159.7}, "electronic_permittivity_r2scan": 4.09, "share_of_exact_exchange": 0.245, "orbitals_of_the_edges_r2scan": {"valence": {"O 2p": 0.977, "Hf 5p": 0.009, "Hf 4f": 0.01}, "conduction": {"O 2p": 0.024, "Hf 5d": 0.975}}, "gap_eV": {"r²SCAN": 4.678, "HSE06": 5.762, "dielectric-dependent hybrid": 6.462, "that hybrid with spin–orbit coupling": 6.36}, "structure_before_relaxing_A": {"symbols": ["O", "O", "O", "O", "O", "O", "O", "O", "O", "O", "O", "O", "Hf", "Hf", "Hf", "Hf", "Sr", "Sr", "Sr", "Sr"], "cell": [[5.701, 0.0, 0.0], [0.0, 5.701, 0.0], [0.0, 0.0, 8.241774]], "positions": [[1.282725, 1.567775, -0.206048], [4.133225, 1.282725, 0.206048], [1.567775, 4.418275, -0.206048], [4.418275, 4.133225, 0.206048], [0.285045, 0.0, 2.060444], [2.565455, 2.8505, 2.060444], [1.282725, 1.567775, 4.326935], [4.133225, 1.282725, 3.914839], [1.567775, 4.418275, 4.326935], [4.418275, 4.133225, 3.914839], [-0.285045, 0.0, 6.181331], [3.135545, 2.8505, 6.181331], [0.0, 0.0, 0.0], [2.8505, 2.8505, 0.0], [0.0, 0.0, 4.120887], [2.8505, 2.8505, 4.120887], [2.8505, 0.0, 2.060444], [0.0, 2.8505, 2.060444], [2.8505, 0.0, 6.181331], [0.0, 2.8505, 6.181331]]}, "structure_after_relaxing_A": {"symbols": ["O", "O", "O", "O", "O", "O", "O", "O", "O", "O", "O", "O", "Hf", "Hf", "Hf", "Hf", "Sr", "Sr", "Sr", "Sr"], "cell": [[5.701, 0.0, 0.0], [0.0, 5.701, 0.0], [0.0, 0.0, 8.247001]], "positions": [[1.189103, 1.661719, 7.972413], [4.039603, 1.188781, 0.274588], [1.661397, 4.512219, 7.972413], [4.511897, 4.039281, 0.274588], [0.359866, 0.07985, 2.06175], [2.490634, 2.93035, 2.06175], [1.189103, 1.661719, 4.398089], [4.039603, 1.188781, 3.848913], [1.661397, 4.512219, 4.398089], [4.511897, 4.039281, 3.848913], [5.341134, -0.07985, 6.185251], [3.210366, 2.77065, 6.185251], [0.0, -0.0, 0.0], [2.8505, 2.8505, 0.0], [-0.0, -0.0, 4.123501], [2.8505, 2.8505, 4.123501], [2.873728, -0.15057, 2.06175], [-0.023228, 2.69993, 2.06175], [2.827272, 0.15057, 6.185251], [0.023228, 3.00107, 6.185251]]}}, {"material": "Ba₀.₅Pb₀.₅SnO₃", "is_an_ordered_model_of_an_alloy": true, "strains_along_the_cell_vectors_in_the_plane_percent": [-1.72, -1.72], "principal_strains_in_the_plane_percent": [-1.72, -1.72], "strain_along_the_growth_percent": 1.99, "mean_bonds_A": {"Sn–O": 2.056}, "mean_B_O_B_angles_degrees": {"in the plane": 163.7, "across the plane": 173.3}, "electronic_permittivity_r2scan": 4.89, "share_of_exact_exchange": 0.205, "orbitals_of_the_edges_r2scan": {"valence": {"O 2s": 0.005, "O 2p": 0.729, "Sn 5p": 0.012, "Pb 6s": 0.247}, "conduction": {"O 2s": 0.177, "O 2p": 0.172, "Sn 5s": 0.609, "Ba 6s": 0.013, "Pb 6s": 0.025}}, "gap_eV": {"r²SCAN": 2.145, "HSE06": 2.812, "dielectric-dependent hybrid": 3.144, "that hybrid with spin–orbit coupling": 3.129}, "structure_before_relaxing_A": {"symbols": ["O", "O", "O", "O", "O", "O", "O", "O", "O", "O", "O", "O", "Sn", "Sn", "Sn", "Sn", "Ba", "Pb", "Ba", "Pb"], "cell": [[5.701, 0.0, 0.0], [0.0, 5.701, 0.0], [0.0, 0.0, 8.289032]], "positions": [[1.282725, 1.567775, -0.207247], [4.133225, 1.282725, 0.207247], [1.567775, 4.418275, -0.207247], [4.418275, 4.133225, 0.207247], [0.28502, 0.0, 2.072258], [2.56548, 2.8505, 2.072258], [1.567775, 1.282725, 4.351763], [4.418275, 1.567775, 3.937269], [1.282725, 4.133225, 4.351763], [4.133225, 4.418275, 3.937269], [-0.28502, 0.0, 6.216774], [3.13552, 2.8505, 6.216774], [0.0, 0.0, 0.0], [2.8505, 2.8505, 0.0], [0.0, 0.0, 4.144516], [2.8505, 2.8505, 4.144516], [2.8505, 0.0, 2.072258], [0.0, 2.8505, 2.072258], [2.8505, 0.0, 6.216774], [0.0, 2.8505, 6.216774]]}, "structure_after_relaxing_A": {"symbols": ["O", "O", "O", "O", "O", "O", "O", "O", "O", "O", "O", "O", "Sn", "Sn", "Sn", "Sn", "Ba", "Pb", "Ba", "Pb"], "cell": [[5.701, 0.0, 0.0], [0.0, 5.701, 0.0], [0.0, -0.028327, 8.365895]], "positions": [[1.216636, 1.607071, 8.311699], [4.080815, 1.23238, 0.040127], [1.620185, 4.440293, 8.325768], [4.484364, 4.065602, 0.054195], [0.06657, -0.007082, 2.091474], [2.670413, 2.843418, 2.091474], [1.620185, 1.218216, 4.223074], [4.484364, 1.621234, 4.128752], [1.216636, 4.051439, 4.237143], [4.080815, 4.454457, 4.142821], [5.63443, -0.021245, 6.274421], [3.030587, 2.829255, 6.274421], [-0.0, 0.0, -0.0], [2.8505, 2.8505, 0.0], [-0.0, -0.014164, 4.182947], [2.8505, 2.836336, 4.182947], [2.864995, -0.007082, 2.091474], [0.111189, 2.843418, 2.091474], [2.836005, -0.021245, 6.274421], [-0.111189, 2.829255, 6.274421]]}}], "superlattice": {"thicknesses_A": {"Ba₀.₅Pb₀.₅SnO₃": 23.0, "SrHfO₃": 26.8}, "atoms_held": [1, 3, 6, 8, 11, 14, 17, 20, 23, 26, 29, 31, 34, 36, 39, 42, 45, 48, 51, 53, 56, 59, 63, 66, 70, 73, 76, 79, 82, 85, 89, 92, 95, 98, 102, 105, 108, 111, 115, 118], "structure_before_relaxing_A": {"symbols": ["O", "O", "O", "O", "O", "O", "O", "O", "O", "O", "O", "O", "O", "O", "O", "O", "O", "O", "O", "O", "O", "O", "O", "O", "O", "O", "O", "O", "O", "O", "O", "O", "O", "Sn", "Sn", "Sn", "Sn", "Sn", "Sn", "Sn", "Sn", "Sn", "Sn", "Sn", "Ba", "Ba", "Ba", "Pb", "Pb", "Pb", "Ba", "Ba", "Pb", "Pb", "Pb", "O", "O", "O", "O", "O", "O", "O", "O", "O", "O", "O", "O", "O", "O", "O", "O", "O", "O", "O", "O", "O", "O", "O", "O", "O", "O", "O", "O", "O", "O", "O", "O", "O", "O", "O", "O", "O", "O", "O", "Hf", "Hf", "Hf", "Hf", "Hf", "Hf", "Hf", "Hf", "Hf", "Hf", "Hf", "Hf", "Hf", "Sr", "Sr", "Sr", "Sr", "Sr", "Sr", "Sr", "Sr", "Sr", "Sr", "Sr", "Sr", "Sr"], "cell": [[5.701, 0.0, 0.0], [0.0, 5.701, 0.0], [0.0, -0.077899, 49.808964]], "positions": [[1.216636, 1.557499, 49.754769], [1.216636, 1.607071, 8.311699], [1.216636, 1.578744, 16.677594], [4.080815, 1.204053, 8.406022], [4.080815, 1.175726, 16.771917], [1.620185, 4.390721, 49.768838], [1.620185, 4.440293, 8.325768], [1.620185, 4.411966, 16.691663], [4.484364, 4.037275, 8.42009], [4.484364, 4.008948, 16.785985], [0.06657, 5.693918, 2.091474], [0.06657, 5.665591, 10.457369], [0.06657, 5.637264, 18.823264], [2.670413, 2.843418, 2.091474], [2.670413, 2.815091, 10.457369], [2.670413, 2.786764, 18.823264], [1.620185, 1.218216, 4.223074], [1.620185, 1.189889, 12.588969], [1.620185, 1.161562, 20.954864], [4.484364, 1.621234, 4.128752], [4.484364, 1.592907, 12.494647], [4.484364, 1.56458, 20.860542], [1.216636, 4.051439, 4.237143], [1.216636, 4.023112, 12.603038], [1.216636, 3.994785, 20.968933], [4.080815, 4.454457, 4.142821], [4.080815, 4.42613, 12.508716], [4.080815, 4.397803, 20.874611], [5.63443, 5.679755, 6.274421], [5.63443, 5.651428, 14.640316], [3.030587, 2.829255, 6.274421], [3.030587, 2.800928, 14.640316], [3.030587, 2.772601, 23.006211], [-0.0, 0.0, 0.0], [-0.0, 5.672673, 8.365895], [-0.0, 5.644346, 16.73179], [2.8505, 2.822173, 8.365895], [2.8505, 2.793846, 16.73179], [-0.0, 5.686836, 4.182947], [-0.0, 5.658509, 12.548842], [-0.0, 5.630182, 20.914737], [2.8505, 2.836336, 4.182947], [2.8505, 2.808009, 12.548842], [2.8505, 2.779682, 20.914737], [2.864995, 5.693918, 2.091474], [2.864995, 5.665591, 10.457369], [2.864995, 5.637264, 18.823264], [0.111189, 2.843418, 2.091474], [0.111189, 2.815091, 10.457369], [0.111189, 2.786764, 18.823264], [2.836005, 5.679755, 6.274421], [2.836005, 5.651428, 14.640316], [5.589811, 2.829255, 6.274421], [5.589811, 2.800928, 14.640316], [5.589811, 2.772601, 23.006211], [1.189103, 1.58382, 24.793373], [1.189103, 1.58382, 33.040374], [1.189103, 1.58382, 41.287375], [4.039603, 1.110882, 25.342549], [4.039603, 1.110882, 33.58955], [4.039603, 1.110882, 41.836551], [4.039603, 1.188781, 0.274588], [1.661397, 4.43432, 24.793373], [1.661397, 4.43432, 33.040374], [1.661397, 4.43432, 41.287375], [4.511897, 3.961382, 25.342549], [4.511897, 3.961382, 33.58955], [4.511897, 3.961382, 41.836551], [4.511897, 4.039281, 0.274588], [0.359866, 0.001951, 27.129711], [0.359866, 0.001951, 35.376712], [0.359866, 0.001951, 43.623713], [2.490634, 2.852451, 27.129711], [2.490634, 2.852451, 35.376712], [2.490634, 2.852451, 43.623713], [1.189103, 1.58382, 29.46605], [1.189103, 1.58382, 37.713051], [1.189103, 1.58382, 45.960052], [4.039603, 1.110882, 28.916874], [4.039603, 1.110882, 37.163875], [4.039603, 1.110882, 45.410876], [1.661397, 4.43432, 29.46605], [1.661397, 4.43432, 37.713051], [1.661397, 4.43432, 45.960052], [4.511897, 3.961382, 28.916874], [4.511897, 3.961382, 37.163875], [4.511897, 3.961382, 45.410876], [5.341134, 5.543251, 23.006211], [5.341134, 5.543251, 31.253212], [5.341134, 5.543251, 39.500213], [5.341134, 5.543251, 47.747214], [3.210366, 2.692751, 31.253212], [3.210366, 2.692751, 39.500213], [3.210366, 2.692751, 47.747214], [-0.0, 5.623101, 25.067961], [-0.0, 5.623101, 33.314962], [-0.0, 5.623101, 41.561963], [2.8505, 2.772601, 25.067961], [2.8505, 2.772601, 33.314962], [2.8505, 2.772601, 41.561963], [2.8505, 2.8505, -0.0], [-0.0, 5.623101, 29.191462], [-0.0, 5.623101, 37.438463], [-0.0, 5.623101, 45.685464], [2.8505, 2.772601, 29.191462], [2.8505, 2.772601, 37.438463], [2.8505, 2.772601, 45.685464], [2.873728, 5.472531, 27.129711], [2.873728, 5.472531, 35.376712], [2.873728, 5.472531, 43.623713], [5.677772, 2.622031, 27.129711], [5.677772, 2.622031, 35.376712], [5.677772, 2.622031, 43.623713], [2.827272, 0.072671, 23.006211], [2.827272, 0.072671, 31.253212], [2.827272, 0.072671, 39.500213], [2.827272, 0.072671, 47.747214], [0.023228, 2.923171, 31.253212], [0.023228, 2.923171, 39.500213], [0.023228, 2.923171, 47.747214]]}, "structure_after_relaxing_A": {"symbols": ["O", "O", "O", "O", "O", "O", "O", "O", "O", "O", "O", "O", "O", "O", "O", "O", "O", "O", "O", "O", "O", "O", "O", "O", "O", "O", "O", "O", "O", "O", "O", "O", "O", "Sn", "Sn", "Sn", "Sn", "Sn", "Sn", "Sn", "Sn", "Sn", "Sn", "Sn", "Ba", "Ba", "Ba", "Pb", "Pb", "Pb", "Ba", "Ba", "Pb", "Pb", "Pb", "O", "O", "O", "O", "O", "O", "O", "O", "O", "O", "O", "O", "O", "O", "O", "O", "O", "O", "O", "O", "O", "O", "O", "O", "O", "O", "O", "O", "O", "O", "O", "O", "O", "O", "O", "O", "O", "O", "O", "Hf", "Hf", "Hf", "Hf", "Hf", "Hf", "Hf", "Hf", "Hf", "Hf", "Hf", "Hf", "Hf", "Sr", "Sr", "Sr", "Sr", "Sr", "Sr", "Sr", "Sr", "Sr", "Sr", "Sr", "Sr", "Sr"], "cell": [[5.701, 0.0, 0.0], [0.0, 5.701, 0.0], [0.0, -0.077899, 49.808964]], "positions": [[1.257183, 1.51124, 49.617237], [1.216636, 1.607071, 8.311699], [1.228424, 1.567097, 16.683811], [4.080815, 1.204053, 8.406022], [4.087495, 1.180895, 16.792806], [1.616669, 4.393413, 49.585893], [1.620185, 4.440293, 8.325768], [1.615142, 4.406799, 16.672672], [4.484364, 4.037275, 8.42009], [4.481139, 4.013103, 16.772488], [0.135375, 5.5356, 2.100155], [0.06657, 5.665591, 10.457369], [0.084832, 5.491325, 18.828593], [2.654009, 2.881351, 2.105017], [2.670413, 2.815091, 10.457369], [2.650702, 2.825577, 18.831025], [1.628696, 1.205319, 4.233828], [1.620185, 1.189889, 12.588969], [1.658911, 1.124601, 21.041962], [4.475858, 1.609887, 4.080708], [4.484364, 1.592907, 12.494647], [4.519712, 1.602039, 20.732615], [1.208797, 4.047023, 4.298984], [1.216636, 4.023112, 12.603038], [1.210236, 3.993503, 21.043513], [4.095523, 4.441193, 4.125398], [4.080815, 4.42613, 12.508716], [4.021264, 4.461379, 20.927073], [5.620458, 5.798311, 6.275934], [5.63443, 5.651428, 14.640316], [3.038443, 2.803106, 6.27293], [3.030587, 2.800928, 14.640316], [3.078189, 2.679563, 22.977295], [0.00105, 0.010833, -0.01826], [0.0, 5.672673, 8.365895], [0.002462, 5.650132, 16.730631], [2.8505, 2.822173, 8.365895], [2.848451, 2.79657, 16.735671], [0.006981, 5.691161, 4.186299], [0.0, 5.658509, 12.548842], [-0.008443, 5.635454, 20.920861], [2.839153, 2.83315, 4.180912], [2.8505, 2.808009, 12.548842], [2.863055, 2.784321, 20.923521], [2.870316, 5.705937, 2.084188], [2.864995, 5.665591, 10.457369], [2.861016, 5.659662, 18.838685], [0.056329, 2.989402, 2.145255], [0.111189, 2.815091, 10.457369], [0.100438, 2.897959, 18.802773], [2.839489, 5.661694, 6.272209], [2.836005, 5.651428, 14.640316], [5.593099, 2.732002, 6.283834], [5.589811, 2.800928, 14.640316], [5.644598, 2.668978, 22.950739], [1.13, 1.634348, 24.928562], [1.189103, 1.58382, 33.040374], [1.188389, 1.585153, 41.28771], [4.014295, 1.085714, 25.276257], [4.039603, 1.110882, 33.58955], [4.035679, 1.106026, 41.827934], [4.09193, 1.219415, 0.0936], [1.729042, 4.499302, 24.861521], [1.661397, 4.43432, 33.040374], [1.663742, 4.435915, 41.291854], [4.515819, 3.94981, 25.272961], [4.511897, 3.961382, 33.58955], [4.517315, 3.95707, 41.832203], [4.508977, 4.067291, 0.144647], [0.314095, -0.027968, 27.120832], [0.359866, 0.001951, 35.376712], [0.345212, 0.006757, 43.622396], [2.531419, 2.853002, 27.123766], [2.490634, 2.852451, 35.376712], [2.506726, 2.844961, 43.618906], [1.181827, 1.584312, 29.439725], [1.189103, 1.58382, 37.713051], [1.165888, 1.612952, 45.933125], [4.029146, 1.09798, 28.923691], [4.039603, 1.110882, 37.163875], [4.02496, 1.095047, 45.448113], [1.665201, 4.435663, 29.45375], [1.661397, 4.43432, 37.713051], [1.697316, 4.466604, 45.906966], [4.522358, 3.944484, 28.936632], [4.511897, 3.961382, 37.163875], [4.532136, 3.945467, 45.440693], [5.490108, 5.762255, 22.973393], [5.345354, 5.545318, 31.25219], [5.341134, 5.543251, 39.500213], [5.414365, 5.550732, 47.740737], [3.203055, 2.688504, 31.252256], [3.210366, 2.692751, 39.500213], [3.136377, 2.730597, 47.745405], [0.015814, 5.58921, 25.063045], [0.0, 5.623101, 33.314962], [-0.001233, 5.624162, 41.559894], [2.826833, 2.753084, 25.065481], [2.8505, 2.772601, 33.314962], [2.853691, 2.772588, 41.558266], [2.876271, 2.859899, -0.01252], [-0.007465, 5.61749, 29.190917], [0.0, 5.623101, 37.438463], [0.012555, 5.619063, 45.683979], [2.852934, 2.771273, 29.191289], [2.8505, 2.772601, 37.438463], [2.845083, 2.770558, 45.676444], [2.863255, 5.477352, 27.112768], [2.873728, 5.472531, 35.376712], [2.872518, 5.475301, 43.62678], [5.676098, 2.615772, 27.116761], [5.677772, 2.622031, 35.376712], [5.683507, 2.624595, 43.627716], [2.869461, -0.060738, 22.96649], [2.826033, 0.069995, 31.249786], [2.827272, 0.072671, 39.500213], [2.847083, 0.042323, 47.748078], [0.022666, 2.918523, 31.247533], [0.023228, 2.923171, 39.500213], [0.009703, 2.887371, 47.781708]]}}, "run_times": ["r²SCAN relaxation of a strained layer in the DFT code, 4 runs (20 atoms): 53 to 83 s each on 16 vCPUs (Intel Xeon).", "r²SCAN bands and permittivity of a strained layer in the DFT code, 2 runs (20 atoms): 161 to 180 s each on 16 vCPUs (Intel Xeon).", "r²SCAN, HSE06, dielectric-dependent hybrid and spin–orbit levels of a strained layer in the DFT code, 2 runs (20 atoms): 128 to 142 s each on 16 vCPUs (AMD EPYC).", "r²SCAN relaxation of the superlattice (120 atoms): 515 s on 16 vCPUs (Intel Xeon)."]}